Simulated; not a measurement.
{"formula": "La2MgTiO6", "space_group": "P2_1/c", "property": "electronic permittivity and Born charges", "method": {"name": "HSE06 perturbation theory, with the ions held, on the structure from r²SCAN", "program": "dft", "known_error": "In our tests of HSE06 on 19 crystals without moments, the electronic permittivity was typically 2% from the measured one, and at worst 35% too low."}, "notes": ["The indices and the reflectance, at normal incidence, hold well below the gap and above the vibrations, and the polarisability is by Clausius and Mossotti's relation. A single permittivity is a mean over directions, and the single index and the reflectance follow from the mean electronic permittivity. The principal indices are listed lowest first, and the birefringence is their spread.", "Tensors have x along a and y in the plane of a and b, and a Born tensor is that of the atom at its site's listed position, with a row for each direction of the field. An element's sites are numbered in the structure's order.", "The structure's stability wasn't tested in HSE06.", "The remaining notes are on the crystal's structure and ground state.", "In a wide-gap oxide of Ti, V, Nb, Ta, Mo or W, the gap in r²SCAN is typically 0 to 15% below the measured edge of absorption, by our tests."], "caution": "Some of these results are doubtful; see the notes after them.", "structure": {"cell": {"a": 5.558, "b": 5.588, "c": 9.624, "beta": 125.19}, "sites": [["La", "4e", 0.2562, 0.0323, 0.7495], ["Mg", "2a", 0, 0, 0], ["Ti", "2d", 0.5, 0, 0.5], ["O", "4e", 0.1795, 0.0172, 0.257], ["O", "4e", 0.2632, 0.7084, 0.0403], ["O", "4e", 0.3342, 0.221, 0.042]], "relaxed_in": "r²SCAN", "starting_structure": "a measured one from the Crystallography Open Database"}, "values": {"electronic_permittivity": 4.48, "refractive_index": 2.12, "principal_refractive_indices": [2.105, 2.111, 2.135], "birefringence": 0.031, "reflectance_below_the_gap": 0.128, "electronic_polarisability_Å3_per_formula_unit": 15.7, "electronic_permittivity_tensor": [[4.55, 0, -0.03], [0, 4.45, 0], [-0.03, 0, 4.44]], "born_charges_e": [{"site": "La", "mean": 4.21, "tensor": [[4.41, -0.27, -0.19], [-0.13, 4.15, 0.01], [0.15, 0.18, 4.07]]}, {"site": "Mg", "mean": 2.41, "tensor": [[2.41, -0.1, 0.13], [0.03, 2.42, 0.05], [-0.07, 0.04, 2.42]]}, {"site": "Ti", "mean": 5.03, "tensor": [[5.1, 0.1, 0.29], [-0.37, 4.92, -0.19], [-0.49, 0.04, 5.05]]}, {"site": "O1", "mean": -2.65, "tensor": [[-2.63, -0.21, -0.46], [-0.17, -2.22, 0.14], [-0.44, 0.15, -3.1]]}, {"site": "O2", "mean": -2.63, "tensor": [[-3.04, 0.35, 0.21], [0.33, -2.51, -0.18], [0.29, -0.07, -2.34]]}, {"site": "O3", "mean": -2.65, "tensor": [[-2.49, -0.35, 0.23], [-0.37, -3.09, 0.38], [0.28, 0.37, -2.36]]}]}, "ground_state": {"method": "r²SCAN", "program": "dft", "energy_above_hull_meV_per_atom": 0, "magnetic_order": "none"}, "notes_on_the_results": {"notes": ["The field's k-mesh was a little too coarse. So HSE06's response is corrected by two thirds of the change that r²SCAN shows from that mesh to a converged one, since HSE06's electronic permittivity changed by about that share in our tests. Uncorrected, the mean electronic permittivity is 4.44."]}, "run_times": {"this_property": ["HSE06 single point (20 atoms, 12 k-points): 41 s on 16 vCPUs (AMD EPYC).", "HSE06 DFPT permittivity and Born charges with their ground state (20 atoms, 12 k-points): 7.2 min on 16 vCPUs (AMD EPYC).", "r²SCAN DFPT permittivity and Born charges with their ground state (20 atoms, 12 k-points): 45 s on 16 vCPUs (AMD EPYC).", "r²SCAN DFPT permittivity and Born charges with their ground state (20 atoms, 36 k-points, 144-point k-mesh for the field's response in a reduced basis): 46 s on one H100 GPU.", "Together these used 2.3 vCPU-hours and 46 s of an H100."]}}